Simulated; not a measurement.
{"formula": "EuRu2As2", "space_group": "I4/mmm", "property": "magnetic ground state among collinear orders", "method": {"name": "r²SCAN", "program": "dft", "known_error": "On compounds whose moments are Eu's in our tests, it told rightly whether a magnet has a net moment or is an antiferromagnet in 40 of 65, gave a net moment to 25 of the 51 antiferromagnets, and gave moments to all 6 that have no magnetic order. Its competing phases and elements may have used one too. Put on one zero, their energies agreed within 0.13 meV per atom in nine of ten, but about one magnetic run in fifty ended in another state."}, "notes": ["The moments are spins alone, and a site's is that within a sphere whose radius is about 0.4 of its atom's shortest bond.", "The polarisation is averaged over about 0.1 eV.", "Eu's filled 4f levels lie too high, and can add states of one spin at the Fermi level, so the polarisation may be far too large.", "r²SCAN puts Eu's filled 4f levels too high, which narrows the gap of a compound of divalent Eu or closes it, and its volume can be 5% too small.", "r²SCAN can choose the wrong magnetic order in a metal."], "caution": "Some of these results are doubtful; see the notes after them.", "structure": {"cell": {"a": 4.172, "c": 10.804}, "sites": [["Eu", "2a", 0, 0, 0], ["Ru", "4d", 0, 0.5, 0.25], ["As", "4e", 0, 0, 0.3627]], "relaxed_in": "r²SCAN", "starting_structure": "a calculated one from the Materials Project"}, "values": {"magnetic_order": "ferromagnetic", "kind_of_order_is_decided_in_this_method": true, "net_moment_μB_per_formula_unit": 6.9, "magnetisation_T": 0.86, "site_moments_μB": {"Eu": 6.82, "Ru": -0.03}, "spin_polarisation_at_fermi_level_percent": 32, "list_of_orders": [{"order": "parallel spins", "energy_meV_per_magnetic_atom": 0}, {"order": "spins opposed in 1/4 of the Eu–Eu pairs at 4.17 Å and 3/4 at 6.15 Å", "energy_meV_per_magnetic_atom": 7.6}, {"order": "spins opposed in half of the Eu–Eu pairs at 4.17 Å and half at 6.15 Å", "energy_meV_per_magnetic_atom": 8.3}, {"order": "spins opposed in all of the Eu–Eu pairs at 4.17 Å and half at 6.15 Å", "energy_meV_per_magnetic_atom": 9.1}]}, "measured": ["The measured magnetic order of its Eu atoms is ferromagnetic, by magnetisation measurements, at low temperature (Jiao et al., Journal of Superconductivity and Novel Magnetism, 2012).", "A real order can be non-collinear, or repeat over a longer distance than any of the few arrangements that are calculated.", "Measured: saturation moment per atom 1.352 μB (polycrystal, 2 K, SQUID magnetometry in 10 kOe)."], "ground_state": {"method": "r²SCAN", "program": "dft", "energy_above_hull_meV_per_atom": 0}, "notes_on_the_results": {"notes": ["By their coarse meshes of k-points, the list's energies can be several meV off.", "This is the lowest state found from five collinear starts. The list's distances and energies, per Eu, are from rougher runs with fewer k-points, on the structure relaxed from parallel spins. With the two compared states relaxed and with the full k-points, the best other state of short period lies 9.9 meV per Eu higher. An order that turns over less often, as with two layers up and two down, lies closer to parallel spins, at +7.6 meV per Eu in the rougher runs, but isn't counted as the best other state. The list leaves out further states, from +9.2 up."]}}